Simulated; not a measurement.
{"formula": "KBe2AsH2", "space_group": "Cmcm", "property": "effective masses", "method": {"name": "r²SCAN without spin–orbit coupling or phonons, as the bare bands' conductivity masses, averaged over each edge's carriers at 300 K", "program": "The DFT code and BoltzTraP2 26.3.1", "known_error": "In our tests against HSE06 with spin–orbit coupling, r²SCAN's mean masses were 8% off for the electrons of 12 semiconductors and 13% off for the holes of nine, which were mostly too light."}, "notes": ["A carrier's mass is the harmonic mean over directions.", "The distance to the next band is the least at one k-point, among the states within 0.1 eV of the edge.", "Coordinates of k are in the reciprocal axes of the conventional cell.", "The remaining notes are on the crystal's structure and ground state.", "The gap in r²SCAN is typically 20 to 30% too narrow, by our tests."], "values": {"electron_mass_mₑ": 0.64, "electron_masses_by_direction_mₑ": {"along a": 0.37, "along b": 1.0, "along c": 1.0}, "electron_density_of_states_mass_mₑ": 0.77, "effective_density_of_conduction_states_at_300_K_per_cm3": 1.7e+19, "conduction_bottom_at": "zone-boundary point k = (0, 1, 0)", "distance_to_the_next_conduction_band_eV": 0.59, "hole_mass_mₑ": 0.94, "hole_masses_by_direction_mₑ": {"along a": 0.49, "along c": 1.6, "along b": 1.8}, "hole_density_of_states_mass_mₑ": 1.1, "effective_density_of_valence_states_at_300_K_per_cm3": 2.8e+19, "valence_top_at": "Γ", "distance_to_the_next_valence_band_eV": 0.15}, "structure": {"cell": {"a": 6.992, "b": 12.375, "c": 4.384}, "sites": [["K", "4c", 0, 0.1727, 0.25], ["Be", "8e", 0.3323, 0, 0], ["As", "4c", 0, 0.6289, 0.25], ["H", "8g", 0.2052, 0.9565, 0.25]], "relaxed_in": "r²SCAN", "starting_structure": "a calculated one from the Alexandria database"}, "ground_state": {"method": "r²SCAN", "program": "dft", "energy_above_hull_meV_per_atom": 0, "magnetic_order": "none"}, "run_times": {"this_property": ["r²SCAN single point with band energies (12 atoms, 48 k-points, bands at 60 k-points): 13 s on 4 vCPUs (AMD EPYC).", "r²SCAN single point with band energies, 4 runs (12 atoms, 48 k-points): from 7 s to 10 s (both of those: bands at 320 k-points) on 16 vCPUs (AMD EPYC), summing to 34 s.", "BoltzTraP2, band interpolation and Boltzmann transport (12 atoms, 3 bands, 468 irreducible k-points): 4 s on 4 vCPUs (Intel Xeon).", "Together these used 10 vCPU-minutes."]}}